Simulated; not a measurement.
{"material": "amorphous SiO₂/largely crystalline HfO₂ with an oxide layer of 75% Lu and 25% P", "family": "dipole layers between amorphous silica and largely crystalline hafnia", "design": {"dopant": "Lu", "codopant": "P", "share": 25}, "added_cations_1e14_per_cm2": {"Lu": 5.44, "P": 1.81}, "method": "Learned potentials made this structure. NEP89 quenched the two films, and PET-MAD relaxed them, and then, with every mass set to 25 u, melted the middle of the stack at 5000 K, held it at 3200 K for 4.5 ps, cooled it to 1400 K in 9 ps and then to 100 K, and relaxed it. r²SCAN at 500 eV (PAW, Γ point, dipole correction) then relaxed it for up to 12 steps, towards 0.12 eV/Å. Atoms tagged 0 stayed where the potentials put them, and those tagged 2 moved as one body. The undoped stacks' and crystalline oxides' values were calculated beforehand in the DFT code, with the same PAW files. A threshold shift is the vacuum step of a blank, which is the same stack with a layer of HfO₂, less this stack's. In trials with P alone, no chain of bonds joined the silica to the hafnia in 3 of 16 cells. The shift of such a cell is that of two separate faces with the oxide between them, and not of a bonded gate stack.", "check_against_measurements": "This method missed its check: for six elements, differences between mean shifts were 0.32 V off, where 0.25 was allowed and predicting no change gives 0.44. That supports a large change's direction, and not its size. The other quantities are unchecked. No measured shift was compared for Lu. No measured shift was compared for P.", "limits": "There is no silicon channel, gate metal or fixed charge, and the layer was put at the interface by hand. The potentials have no explicit long-range electrostatics. PET-MAD's energies favour large dipoles more than r²SCAN's do, so it probably exaggerates differences between layers. The slab's free faces can set its gap. The melt's height is fixed by an assumed volume for each oxide, which the added thickness mostly repeats.", "note": "This is one small glass. Its step scatters from glass to glass by 0.6 to 1.2 V, depending on the layer, so only the mean of many is a prediction. A state's shares are as the DFT code divides it among the atoms, and another division would give other shares.", "zero_of_the_shifts": "The blank only adds HfO₂ to HfO₂, which should shift nothing, yet its vacuum step lies 0.26 ± 0.05 V from that of the stack with no layer, for an unknown cause. So the zero of these shifts is unsure by about that much, and those from the blank were mostly more negative than the measured ones.", "threshold_shift_of_all_cells_V": {"mean": -0.301, "standard_error": 0.088, "cells": 125, "mean_from_the_stack_with_no_layer": -0.046}, "r2SCAN": {"vacuum_step_hafnia_less_silica_eV": -1.611, "slab_gap_eV": 4.194, "highest_filled_state_shares": {"O": 0.87, "Si": 0.04, "Hf": 0.0, "Lu": 0.09, "P": 0.0}, "lowest_empty_state_shares": {"O": 0.44, "Si": 0.0, "Hf": 0.54, "Lu": 0.02, "P": 0.0}, "threshold_shift_V": 0.335, "largest_force_left_eV_per_angstrom": 0.098, "dopants": {"Lu": {"effective_coordination_number": 5.14, "oxygen_bond_angstrom": 2.199, "share_of_its_oxygens_on_Si": 0.55, "share_of_its_oxygens_on_Hf": 0.42}, "P": {"effective_coordination_number": 3.89, "oxygen_bond_angstrom": 1.534, "share_of_its_oxygens_on_Si": 0.25, "share_of_its_oxygens_on_Hf": 0.25}}, "Si_O_Si_bridges": 40, "oxygens_on_one_Si": 16, "O_O_bonds": 0}, "structure_from_the_learned_potentials": {"cell_angstrom": [10.5, 10.5, 30.0], "elements": "O O O O O O Si O Si Si Si O O O O O Si Si Si O O O O O O Si Si Si O O O Si O O O O Si O O O O Si O O O O Si Si O O Si Si O O Si O O O O O Si Si Si Si O O O Si O O O Si O O Hf O O Hf Hf Hf O O O Hf O O O O Hf O O O Hf O O Hf O O O O Hf O Hf O O Hf O O O O O O Hf Hf Hf O Hf Hf O O O Hf Hf O Hf O O O Hf O Hf O O O O O O O O Hf Hf O O Hf Lu O O Lu Lu Lu O O O Lu P P O O O O O O O O Lu O", "tags": "0100011001001011101011011001110111101000011011110111000011000001101010102222111211211221221221212221112212222111221111111222111212112121212222111111111111111111111111", "positions_angstrom": [[2.609, 7.785, 8.525], [8.281, 0.742, 10.519], [5.663, 5.964, 8.742], [4.306, 8.141, 6.577], [8.296, 1.01, 6.413], [8.099, 8.345, 12.495], [8.579, 9.459, 13.613], [8.242, 5.737, 7.737], [5.286, 4.387, 8.676], [9.413, 4.368, 11.942], [10.488, 8.053, 6.691], [6.395, 3.799, 7.666], [0.225, 1.16, 17.051], [2.153, 3.563, 5.957], [5.304, 3.796, 10.15], [1.038, 7.954, 10.792], [8.822, 4.597, 17.038], [8.825, 5.439, 6.25], [1.301, 8.358, 9.292], [3.838, 4.085, 8.014], [1.181, 0.295, 11.843], [1.365, 2.4, 14.543], [0.274, 1.742, 6.246], [8.802, 2.817, 9.0], [5.982, 7.026, 11.782], [6.728, 1.001, 6.744], [0.624, 3.317, 6.491], [4.093, 4.001, 14.765], [7.809, 7.028, 10.006], [8.551, 0.493, 13.089], [6.477, 1.127, 8.371], [3.642, 9.975, 9.69], [0.206, 4.283, 12.957], [3.994, 8.934, 10.916], [2.042, 9.895, 9.28], [6.797, 8.0, 7.761], [10.341, 3.291, 9.39], [1.538, 8.068, 6.173], [9.853, 0.628, 8.441], [2.889, 5.972, 6.501], [6.051, 10.086, 6.32], [1.566, 3.496, 13.415], [8.593, 2.958, 12.074], [4.785, 4.361, 5.597], [3.534, 7.425, 12.865], [0.842, 2.203, 10.054], [1.852, 1.481, 11.074], [7.902, 1.467, 11.941], [9.567, 6.902, 5.953], [10.076, 4.482, 10.454], [4.776, 8.057, 12.065], [7.634, 7.015, 11.625], [9.976, 4.324, 5.921], [4.895, 9.647, 8.641], [7.15, 6.618, 8.554], [6.222, 2.207, 5.76], [1.248, 7.357, 14.266], [2.655, 4.643, 14.041], [7.487, 4.775, 5.488], [0.604, 3.731, 8.045], [3.409, 4.463, 6.48], [5.507, 8.925, 7.323], [6.265, 3.812, 6.046], [8.288, 1.277, 9.018], [2.338, 2.754, 12.086], [0.049, 7.833, 8.342], [8.155, 9.582, 15.186], [2.859, 7.511, 6.941], [8.432, 5.675, 12.167], [9.984, 9.557, 6.342], [3.43, 1.02, 10.452], [9.77, 0.587, 6.834], [8.82, 3.585, 22.498], [1.827, 8.836, 22.505], [7.071, 10.249, 22.984], [3.571, 1.19, 24.512], [0.04, 9.998, 20.835], [3.567, 0.575, 19.072], [1.622, 3.485, 20.358], [5.322, 2.336, 24.086], [0.071, 2.187, 20.454], [9.23, 7.064, 14.867], [3.576, 8.881, 24.464], [0.073, 0.68, 18.979], [3.218, 7.402, 20.014], [1.824, 6.114, 22.696], [7.073, 6.44, 24.508], [9.215, 9.634, 18.518], [7.072, 4.999, 22.982], [1.823, 3.586, 22.501], [4.817, 3.212, 13.631], [5.325, 3.583, 22.499], [3.572, 10.248, 22.987], [7.173, 4.737, 20.853], [8.822, 8.834, 22.502], [3.35, 5.85, 18.95], [0.074, 6.44, 24.51], [5.321, 0.862, 22.698], [7.073, 1.191, 24.508], [6.997, 2.242, 20.734], [5.655, 6.059, 16.916], [5.255, 5.086, 18.695], [8.821, 2.337, 24.083], [3.574, 3.631, 24.458], [1.557, 4.965, 18.918], [1.825, 7.585, 24.088], [1.823, 0.863, 22.697], [0.072, 1.191, 24.51], [3.574, 6.438, 24.508], [2.173, 2.14, 18.924], [8.817, 3.256, 16.206], [5.25, 9.924, 18.814], [0.072, 10.25, 22.986], [3.573, 4.999, 22.982], [8.952, 8.72, 20.304], [6.911, 0.571, 17.232], [5.536, 3.713, 20.384], [10.136, 5.92, 19.182], [6.306, 7.942, 16.957], [3.62, 0.375, 17.031], [8.647, 1.646, 18.894], [5.323, 7.586, 24.084], [1.823, 2.336, 24.086], [0.072, 8.882, 24.461], [6.799, 0.758, 19.319], [8.514, 7.152, 19.083], [5.028, 2.024, 19.322], [8.822, 0.86, 22.696], [1.889, 8.781, 20.454], [5.321, 8.834, 22.499], [5.398, 9.835, 16.785], [7.368, 9.947, 20.716], [5.323, 6.111, 22.693], [10.42, 4.694, 20.83], [7.07, 8.882, 24.458], [3.627, 6.6, 17.119], [7.073, 3.633, 24.46], [3.336, 10.233, 20.885], [0.07, 3.633, 24.457], [0.072, 5.001, 22.983], [8.823, 7.586, 24.087], [8.823, 6.113, 22.696], [0.29, 7.495, 20.237], [8.737, 3.184, 20.412], [4.709, 2.585, 11.664], [5.453, 9.21, 13.048], [3.21, 10.27, 13.574], [1.686, 8.909, 12.502], [3.178, 6.781, 14.886], [8.738, 1.169, 16.308], [6.335, 1.463, 12.02], [10.239, 9.095, 13.766], [4.908, 5.434, 15.117], [2.189, 1.86, 16.381], [4.528, 9.832, 14.151], [10.462, 7.931, 14.876], [5.356, 0.341, 14.918], [3.646, 3.381, 16.168], [9.996, 5.769, 17.145], [7.542, 5.54, 16.694], [4.285, 8.687, 15.226], [8.83, 4.295, 18.698], [3.55, 4.442, 20.676], [0.155, 8.51, 16.261], [8.573, 7.846, 16.902], [1.763, 9.951, 18.835]]}, "structure_after_r2SCAN": {"cell_angstrom": [10.5, 10.5, 30.0], "elements": "O O O O O O Si O Si Si Si O O O O O Si Si Si O O O O O O Si Si Si O O O Si O O O O Si O O O O Si O O O O Si Si O O Si Si O O Si O O O O O Si Si Si Si O O O Si O O O Si O O Hf O O Hf Hf Hf O O O Hf O O O O Hf O O O Hf O O Hf O O O O Hf O Hf O O Hf O O O O O O Hf Hf Hf O Hf Hf O O O Hf Hf O Hf O O O Hf O Hf O O O O O O O O Hf Hf O O Hf Lu O O Lu Lu Lu O O O Lu P P O O O O O O O O Lu O", "tags": "0100011001001011101011011001110111101000011011110111000011000001101010102222111211211221221221212221112212222111221111111222111212112121212222111111111111111111111111", "positions_angstrom": [[2.609, 7.785, 8.525], [8.269, 0.644, 10.492], [5.663, 5.964, 8.742], [4.306, 8.141, 6.577], [8.296, 1.01, 6.413], [8.016, 8.178, 12.468], [8.491, 9.272, 13.582], [8.242, 5.737, 7.737], [5.286, 4.387, 8.676], [9.344, 4.224, 11.936], [10.488, 8.053, 6.691], [6.395, 3.799, 7.666], [0.033, 0.778, 16.968], [2.153, 3.563, 5.957], [5.308, 3.777, 10.147], [1.027, 7.875, 10.765], [8.652, 4.212, 16.904], [8.825, 5.439, 6.25], [1.289, 8.337, 9.286], [3.838, 4.085, 8.014], [1.117, 0.17, 11.795], [1.208, 2.161, 14.487], [0.274, 1.742, 6.246], [8.783, 2.785, 8.995], [5.907, 6.866, 11.703], [6.728, 1.001, 6.744], [0.624, 3.317, 6.491], [3.958, 3.68, 14.78], [7.814, 6.981, 10.002], [8.459, 0.314, 13.083], [6.477, 1.127, 8.371], [3.613, 9.911, 9.665], [0.118, 4.134, 12.972], [3.931, 8.814, 10.844], [2.004, 9.875, 9.254], [6.797, 8.0, 7.761], [10.331, 3.243, 9.375], [1.538, 8.068, 6.173], [9.853, 0.628, 8.441], [2.889, 5.972, 6.501], [6.051, 10.086, 6.32], [1.446, 3.289, 13.399], [8.549, 2.802, 12.066], [4.785, 4.361, 5.597], [3.447, 7.224, 12.753], [0.822, 2.128, 10.009], [1.788, 1.364, 11.037], [7.856, 1.318, 11.923], [9.567, 6.902, 5.953], [10.05, 4.392, 10.477], [4.682, 7.882, 11.962], [7.562, 6.859, 11.597], [9.976, 4.324, 5.921], [4.895, 9.647, 8.641], [7.15, 6.618, 8.554], [6.222, 2.207, 5.76], [1.185, 7.172, 14.232], [2.552, 4.388, 14.058], [7.487, 4.775, 5.488], [0.604, 3.731, 8.045], [3.409, 4.463, 6.48], [5.507, 8.925, 7.323], [6.265, 3.812, 6.046], [8.281, 1.242, 9.012], [2.251, 2.618, 12.072], [0.049, 7.833, 8.342], [8.021, 9.307, 15.139], [2.859, 7.511, 6.941], [8.323, 5.504, 12.134], [9.984, 9.557, 6.342], [3.389, 0.937, 10.445], [9.77, 0.587, 6.834], [8.601, 3.069, 22.379], [1.608, 8.32, 22.386], [6.851, 9.734, 22.864], [3.351, 0.674, 24.393], [-0.182, 9.524, 20.72], [3.347, 0.107, 18.967], [1.417, 3.029, 20.234], [5.103, 1.821, 23.967], [-0.132, 1.728, 20.33], [9.164, 6.785, 14.766], [3.357, 8.365, 24.344], [-0.135, 0.222, 18.876], [2.978, 6.909, 19.891], [1.604, 5.598, 22.576], [6.854, 5.925, 24.389], [8.974, 9.186, 18.408], [6.853, 4.484, 22.863], [1.604, 3.07, 22.382], [4.674, 2.878, 13.653], [5.106, 3.067, 22.38], [3.352, 9.733, 22.868], [6.97, 4.265, 20.73], [8.603, 8.318, 22.383], [3.142, 5.383, 18.801], [-0.146, 5.924, 24.391], [5.102, 0.346, 22.579], [6.853, 0.675, 24.389], [6.794, 1.793, 20.628], [5.52, 5.713, 16.889], [5.07, 4.675, 18.61], [8.602, 1.822, 23.964], [3.354, 3.116, 24.338], [1.348, 4.499, 18.783], [1.605, 7.069, 23.969], [1.604, 0.348, 22.578], [-0.148, 0.676, 24.391], [3.355, 5.923, 24.389], [1.982, 1.69, 18.824], [8.66, 2.896, 16.037], [5.044, 9.474, 18.721], [-0.147, 9.735, 22.867], [3.354, 4.484, 22.863], [8.731, 8.244, 20.192], [6.679, 0.233, 17.181], [5.316, 3.26, 20.27], [9.95, 5.46, 19.07], [6.181, 7.59, 16.872], [3.42, -0.041, 16.932], [8.441, 1.2, 18.787], [5.104, 7.07, 23.965], [1.603, 1.821, 23.967], [-0.148, 8.366, 24.342], [6.582, 0.308, 19.25], [8.308, 6.689, 18.967], [4.794, 1.557, 19.266], [8.603, 0.345, 22.576], [1.669, 8.304, 20.333], [5.102, 8.318, 22.38], [5.229, 9.46, 16.707], [7.152, 9.469, 20.619], [5.104, 5.596, 22.574], [10.2, 4.225, 20.71], [6.851, 8.367, 24.339], [3.48, 6.258, 17.037], [6.853, 3.118, 24.341], [3.116, 9.741, 20.772], [-0.15, 3.117, 24.338], [-0.147, 4.485, 22.864], [8.604, 7.07, 23.968], [8.604, 5.597, 22.577], [0.066, 7.032, 20.132], [8.53, 2.73, 20.275], [4.661, 2.48, 11.605], [5.35, 9.038, 12.954], [3.114, 10.08, 13.571], [1.602, 8.781, 12.505], [3.118, 6.503, 14.765], [8.52, 0.818, 16.263], [6.286, 1.335, 11.964], [10.148, 8.898, 13.764], [4.807, 5.094, 15.095], [2.006, 1.492, 16.294], [4.445, 9.612, 14.083], [10.368, 7.684, 14.833], [5.272, 0.077, 14.894], [3.483, 3.042, 16.169], [9.834, 5.368, 17.032], [7.379, 5.166, 16.583], [4.211, 8.403, 15.096], [8.649, 3.853, 18.551], [3.33, 3.983, 20.564], [0.018, 8.211, 16.238], [8.428, 7.47, 16.819], [1.544, 9.486, 18.724]]}, "run_times": ["melt and quench of 2 cells with the learned potential PET-MAD, 64 runs (166 atoms): 4,031 to 7,036 s each on 4 vCPUs (AMD EPYC).", "r²SCAN relaxation, 126 runs (166 atoms): 109 to 1,159 s each on 16 vCPUs (AMD EPYC, Intel Xeon).", "HSE06 single point, 4 runs (166 atoms): 487 to 1,197 s each on 16 vCPUs (AMD EPYC, Intel Xeon)."]}